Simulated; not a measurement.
{"conductor": "RuAl (CsCl type)", "space_group": "Pm-3m (221)", "shape": "a free-standing (100) film with both faces ending in Al", "atoms_in_the_bare_cut's_repeat": "Al3Ru2", "nominal_thickness_nm_at_r²SCAN's_lattice": 0.75, "series": ["The (100) films of RuAl (CsCl type) with both faces ending in Al", "Conductors' bare films of about 0.7 nm in thickness"], "about": "The ballistic conductance counts the channels that are open along the current, with the atoms at rest. It's the most that this perfect periodic structure could pass, with ideal contacts, and isn't a resistivity: a real line conducts far less once it's longer than a mean free path, and roughness can scatter its surface's states most.", "method": "Plane-wave PAW DFT in VASP, in r²SCAN, PBEsol, RPBE and PBEsol+SOC, at 450 eV, with the datasets Al and Ru_pv, about 15 Å of vacuum and no dipole correction. The structure is r²SCAN's, and in PBEsol and RPBE it's scaled evenly to that method's own bulk volume, without being relaxed again. PBEsol+SOC adds spin–orbit coupling to PBEsol's converged potential, without further self-consistency. The self-consistent run, which gives the work function, has a Gaussian smearing of 0.06 eV, and k-points that span 60 Å or more. In its fixed potential we took the bands and their slopes at 277 k-points in r²SCAN, on a mesh that is 2 times as fine near the Fermi level. Our own script then continued each level linearly across its cell of that mesh, found the chemical potential at 300 K, and averaged the number of open channels over the electrons' energies. The bulk's values are calculated likewise, along the same direction. The nominal thickness is that of a layer that holds the conductor's atoms at the bulk's mean volume for an atom. The excess energy is at 0 K, over as much of the bulk crystal as its atoms make, with the rest as Al metal. That is a lower bound, as the conductor may form a richer compound before it can stand beside that element. 1 fΩ m² is 10⁻¹⁵ Ω m², and one quantum is 77.5 µS.", "structure_found_by": "It's a flat cut through the crystal. It keeps r²SCAN's bulk lattice along its plane, in the shortest repeat. PBEsol relaxed all its atoms, both as cut and from a shaken start with no symmetry. The shaken one ended no lower, to within 4 meV, so r²SCAN then relaxed the other. Longer repeats and other packings weren't searched, so it needn't be the lowest form, and a real film might reconstruct or break up. r²SCAN's relaxation has 0.1 eV of smearing, and k-points that span 40 Å or more. With those it also tried a start with parallel moments and one with mixed signs. No moment of 0.1 μB stayed that lowers the cell by 3 meV, so the final runs start with no spin.", "tests": "Our sums gave free electrons' exact conductance within 1% in one, two and three dimensions, but they can miscount at a node or a small gap, usually upwards, unless the mesh there is very fine. Several metals' bulk conductances are within about 1% of those that a second code, our DFT code, gave by another method, and CoSi's and CuAl2's within 3%. A finer mesh moved most tested bulks' by at most about 1%. In seven films, of Cu, Ru, Mo, NiAl, MoP, CoSi and NbAs, a cutoff of 600 eV, 5 Å more vacuum, denser k-points or a finer mesh for the bands moved r²SCAN's conductance by at most 1.1%, its excess energy by 0.4% and its work function by 0.03 eV (0.7%). ", "lab_check": "The conductance hasn't been checked against measurements. The work functions missed our check, on 24 clean faces of ten elements, in films of 1.5 nm or more, against Derry, Kern and Worth's recommended values (as arXiv:1902.07811 quotes them). On average r²SCAN's were 0.28 eV (5.9%) off, PBEsol's 0.20 eV (4.2%) and RPBE's 0.41 eV (8.7%), mostly too low, where our mark was 5%. Their changes between faces were 38 to 43% off, against a mark of 35%, though about 89% had the right sign.", "results": {"r²SCAN": {"ballistic_conductance_along": {"[010]": {"in_quanta_of_2e2_over_h_per_nm_of_width": 4.8, "per_area_of_the_cross_section_per_fOhm_m2": 0.499, "the_bulk's_per_fOhm_m2": 1.27, "over_the_bulk's": 0.394, "quanta_with_the_chemical_potential_shifted_by_eV": {"-0.2": 5.81, "-0.1": 5.1, "+0.1": 4.57, "+0.2": 4.4}, "conductivity_over_the_bulk's_if_all_states_had_one_lifetime": 0.454}, "[011]": {"in_quanta_of_2e2_over_h_per_nm_of_width": 4.58, "per_area_of_the_cross_section_per_fOhm_m2": 0.476, "the_bulk's_per_fOhm_m2": 1.36, "over_the_bulk's": 0.349, "quanta_with_the_chemical_potential_shifted_by_eV": {"-0.2": 5.61, "-0.1": 4.89, "+0.1": 4.33, "+0.2": 4.13}, "conductivity_over_the_bulk's_if_all_states_had_one_lifetime": 0.454}}, "density_of_states_at_the_chemical_potential_per_eV_and_atom_of_the_conductor": 0.173, "the_bulk's_density_of_states": 0.773, "work_function_eV": 3.1, "excess_energy_eV_per_atom": 0.142, "excess_energy_per_nominal_surface_J_m2": 0.64}, "PBEsol": {"lengths_scaled_by": 0.9978, "ballistic_conductance_along": {"[010]": {"in_quanta_of_2e2_over_h_per_nm_of_width": 4.91, "per_area_of_the_cross_section_per_fOhm_m2": 0.511, "the_bulk's_per_fOhm_m2": 1.28, "over_the_bulk's": 0.399, "quanta_with_the_chemical_potential_shifted_by_eV": {"-0.2": 6.27, "-0.1": 5.55, "+0.1": 4.61, "+0.2": 4.39}, "conductivity_over_the_bulk's_if_all_states_had_one_lifetime": 0.452}, "[011]": {"in_quanta_of_2e2_over_h_per_nm_of_width": 4.66, "per_area_of_the_cross_section_per_fOhm_m2": 0.485, "the_bulk's_per_fOhm_m2": 1.37, "over_the_bulk's": 0.354, "quanta_with_the_chemical_potential_shifted_by_eV": {"-0.2": 6.04, "-0.1": 5.31, "+0.1": 4.33, "+0.2": 4.09}, "conductivity_over_the_bulk's_if_all_states_had_one_lifetime": 0.452}}, "density_of_states_at_the_chemical_potential_per_eV_and_atom_of_the_conductor": 0.201, "the_bulk's_density_of_states": 0.794, "work_function_eV": 3.16, "excess_energy_eV_per_atom": 0.177, "excess_energy_per_nominal_surface_J_m2": 0.8}, "RPBE": {"lengths_scaled_by": 1.0125, "ballistic_conductance_along": {"[010]": {"in_quanta_of_2e2_over_h_per_nm_of_width": 4.76, "per_area_of_the_cross_section_per_fOhm_m2": 0.489, "the_bulk's_per_fOhm_m2": 1.24, "over_the_bulk's": 0.394, "quanta_with_the_chemical_potential_shifted_by_eV": {"-0.2": 6.15, "-0.1": 5.31, "+0.1": 4.52, "+0.2": 4.26}, "conductivity_over_the_bulk's_if_all_states_had_one_lifetime": 0.451}, "[011]": {"in_quanta_of_2e2_over_h_per_nm_of_width": 4.51, "per_area_of_the_cross_section_per_fOhm_m2": 0.463, "the_bulk's_per_fOhm_m2": 1.33, "over_the_bulk's": 0.349, "quanta_with_the_chemical_potential_shifted_by_eV": {"-0.2": 5.92, "-0.1": 5.08, "+0.1": 4.24, "+0.2": 3.96}, "conductivity_over_the_bulk's_if_all_states_had_one_lifetime": 0.451}}, "density_of_states_at_the_chemical_potential_per_eV_and_atom_of_the_conductor": 0.199, "the_bulk's_density_of_states": 0.855, "work_function_eV": 3.06, "excess_energy_eV_per_atom": 0.131, "excess_energy_per_nominal_surface_J_m2": 0.58}, "PBEsol+SOC": {"lengths_scaled_by": 0.9978, "ballistic_conductance_along": {"[010]": {"in_quanta_of_2e2_over_h_per_nm_of_width": 4.91, "per_area_of_the_cross_section_per_fOhm_m2": 0.512, "the_bulk's_per_fOhm_m2": 1.26, "over_the_bulk's": 0.405, "quanta_with_the_chemical_potential_shifted_by_eV": {"-0.2": 6.32, "-0.1": 5.58, "+0.1": 4.6, "+0.2": 4.37}, "conductivity_over_the_bulk's_if_all_states_had_one_lifetime": 0.458}, "[011]": {"in_quanta_of_2e2_over_h_per_nm_of_width": 4.61, "per_area_of_the_cross_section_per_fOhm_m2": 0.48, "the_bulk's_per_fOhm_m2": 1.34, "over_the_bulk's": 0.359, "quanta_with_the_chemical_potential_shifted_by_eV": {"-0.2": 6.02, "-0.1": 5.3, "+0.1": 4.29, "+0.2": 4.04}, "conductivity_over_the_bulk's_if_all_states_had_one_lifetime": 0.458}}, "density_of_states_at_the_chemical_potential_per_eV_and_atom_of_the_conductor": 0.203, "the_bulk's_density_of_states": 0.787}}, "agreement_on_the_conductance_per_area": {"[010]": {"range_across_methods_as_percent_of_their_mean": 5, "it_is": "below the bulk's in every method"}, "[011]": {"range_across_methods_as_percent_of_their_mean": 5, "it_is": "below the bulk's in every method"}}, "inside_the_film": {"about": "In r²SCAN. The shares of the conductance along [010] weigh each state by its projections on the atoms' spheres, which favour d orbitals.", "layers": 5, "spacings_of_the_top_layers_in_the_bulk_and_here_A": [[1.492, 1.232], [1.492, 1.549], [1.492, 1.549]], "percent_of_the_conductance_by_layer_from_the_top": [["Al", 4.2], ["Ru", 44.9], ["Al", 1.9], ["Ru", 44.9], ["Al", 4.2]]}, "structure_in_r²SCAN": {"repeat_A": [[2.983, 0.0, 0.0], [0.0, 2.983, 0.0]], "currents'_directions": {"[010]": [1.0, 0.0, 0.0], "[011]": [0.707, 0.707, 0.0]}, "atoms_A": [["Al", 1.492, 1.492, 7.72], ["Ru", 2.983, 2.983, 8.951], ["Al", 1.492, 1.492, 10.5], ["Ru", 2.983, 2.983, 12.049], ["Al", 1.492, 1.492, 13.28]]}, "run_times": ["r²SCAN relaxation of a bulk crystal, in VASP, 3 runs (1 to 2 atoms): 12 to 28 s each on 16 vCPUs (AMD EPYC).", "r²SCAN bands of a bulk crystal, in VASP (2 atoms): 431 s on 16 vCPUs (Intel Xeon).", "PBEsol relaxation of a bulk crystal, in VASP, 4 runs (1 to 2 atoms): 6 to 12 s each on 16 vCPUs (AMD EPYC, Intel Xeon).", "PBEsol bands of a bulk crystal, in VASP (2 atoms): 132 s on 16 vCPUs (Intel Xeon).", "RPBE relaxation of a bulk crystal, in VASP, 4 runs (1 to 2 atoms): 6 to 16 s each on 16 vCPUs (AMD EPYC).", "RPBE bands of a bulk crystal, in VASP (2 atoms): 176 s on 16 vCPUs (Intel Xeon).", "PBEsol bands with spin–orbit coupling of a bulk crystal, in VASP (2 atoms): 924 s on 16 vCPUs (AMD EPYC).", "PBEsol relaxation of a film, in VASP, 2 runs (5 atoms): 61 to 167 s each on 16 vCPUs (AMD EPYC).", "r²SCAN relaxation of a film, in VASP (5 atoms): 105 s on 16 vCPUs (AMD EPYC).", "r²SCAN single point of a film, in VASP, 2 runs (5 atoms): 125 to 158 s each on 16 vCPUs (AMD EPYC).", "r²SCAN bands of a film, in VASP (5 atoms): 414 s on 16 vCPUs (Intel Xeon).", "r²SCAN single point of a bulk crystal, in VASP, 2 runs (1 to 2 atoms): 20 to 62 s each on 16 vCPUs (AMD EPYC, Intel Xeon).", "PBEsol bands of a film, in VASP (5 atoms): 244 s on 16 vCPUs (Intel Xeon).", "PBEsol single point of a bulk crystal, in VASP, 2 runs (1 to 2 atoms): 5 to 20 s each on 16 vCPUs (AMD EPYC).", "RPBE bands of a film, in VASP (5 atoms): 190 s on 16 vCPUs (AMD EPYC).", "RPBE single point of a bulk crystal, in VASP, 2 runs (1 to 2 atoms): 37 to 64 s each on 16 vCPUs (AMD EPYC).", "PBEsol bands with spin–orbit coupling of a film, in VASP (5 atoms): 865 s on 16 vCPUs (Intel Xeon)."]}